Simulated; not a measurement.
{"material": "amorphous Hf₅₀Zr₂₈La₂₂ oxide", "family": "amorphous high-κ oxides", "design": {"base": "Hf", "second": "Zr", "second_percent": 28, "third": "La", "third_percent": 22, "fourth": null, "fourth_percent": 0, "nitrogen": 0}, "nominal_atomic_percent": {"Hf": 17.3, "La": 7.61, "O": 65.4, "Zr": 9.69}, "method": "One cell of this glass, which learned potentials quenched from the melt and DFT then relaxed. One cell's values scatter about the glass's. Springs kept the hot anions from pairing. So fast a quench leaves more disorder than a real glass has, and the composition may really crystallise or unmix. VASP then calculated the cells in r²SCAN+rVV10 at one k-point, without spin. A cell counts as relaxed if no force is over 0.15 eV/Å. A learned potential proposes how the ions follow a strain or a field, and directions in which it slides are pinned. That can leave one cell's modulus a fifth too high. The moduli are Voigt's averages, an upper bound. Neighbours are counted within 1.32 times the cation's usual distance to its three nearest anions, and their means are over the cations. The mean bond length averages each kind of bond's median. The formation energy is from the elements' crystals and molecules, whose runs had their own cutoff and k-meshes, with no correction. The electrons' responses are plain r²SCAN's. The spectrum is of independent electrons on a finer mesh, with the empty bands raised by HSE06's shift. Tauc's line is fitted where α is 30,000 to 200,000 per cm, and no gap is given where it ends well below the cells' lowest transitions. The index is at 633 nm, from ε∞ in a finite field, with that spectrum's dispersion.", "check_against_measurements": {"summary": "Against measurements on dense films and bulk glasses of oxides and oxynitrides, this method's mean error, and its root-mean-square error in a change, were: density 1% low and 5% (45 cases); Young's modulus 18% low and 21% (29 cases); index 1% high and 3% (34 cases); dielectric constant κ 3% low and 37% (76 cases); Tauc gap 13% low and 23% (31 cases, and 1 with no value). Over amorphous materials of all sorts, they were 1% high and 2% for 50 bond lengths, and 1% high and 13% for 53 coordination numbers. No formation energy or thermal conductivity was compared.", "properties": {"density": {"bar": "met", "least_change_taken_as_resolved": "12%"}, "Young's modulus": {"bar": "missed, with an error in a change of 21% (23% among films), against a bar of 11% and 64% for predicting no change", "least_change_taken_as_resolved": "26%"}, "refractive index": {"bar": "missed, with an error in a change of 4.1% among films, against a bar of 3.5% and 19% for predicting no change", "least_change_taken_as_resolved": "7%"}, "dielectric constant κ": {"bar": "missed, with an error in a change of 37% (45% among films), against a bar of 15% and 90% for predicting no change", "least_change_taken_as_resolved": "57%"}, "Tauc gap": {"bar": "missed, with an error in a change of 23%, against a bar of 9% and 39% for predicting no change", "least_change_taken_as_resolved": "26%"}, "mean bond length": {"bar": "missed, with an error in a change of 2.7% among films, against a bar of 2% and 22% for predicting no change", "least_change_taken_as_resolved": "4%"}, "mean coordination number": {"bar": "missed, with an error in a change of 13% (15% among films), against a bar of 10% and 69% for predicting no change", "least_change_taken_as_resolved": "17%"}}}, "atoms_in_the_cell": {"Hf": 17, "La": 8, "O": 66, "Zr": 10}, "density_g_per_cm3": 7.27, "youngs_modulus_gpa": 132.405, "mean_coordination": 6.457, "mean_bond_length_angstrom": 2.195, "formation_energy_ev_per_atom": -3.707, "static_dielectric_constant": 18.567, "refractive_index": 2.074, "tauc_gap_ev": 5.143, "bulk_modulus_gpa": 122.913, "shear_modulus_gpa": 50.136, "electronic_dielectric_constant": 4.171, "hse06_gap_between_levels_at_gamma_ev": 4.937, "failures": [], "structure_from_the_learned_potential": {"cubic_cell_side_angstrom": 11.208, "positions_angstrom": {"Hf": [[2.451, 7.224, 1.57], [8.464, 3.579, 1.471], [3.435, 2.292, 9.816], [0.599, 3.127, 3.326], [1.212, 7.079, 4.75], [9.449, 4.39, 8.86], [1.333, 4.272, 6.38], [4.102, 0.771, 2.332], [4.334, 5.283, 9.762], [4.024, 6.573, 6.738], [3.398, 9.16, 4.407], [6.554, 8.078, 5.499], [7.525, 6.224, 10.939], [10.74, 10.234, 8.099], [0.52, 1.988, 8.451], [8.587, 10.78, 5.362], [6.669, 9.301, 8.343]], "La": [[5.246, 0.94, 6.555], [9.266, 8.096, 2.598], [5.693, 6.247, 2.886], [10.978, 1.098, 0.565], [11.091, 5.429, 0.637], [1.207, 0.226, 4.801], [8.049, 1.266, 9.276], [3.213, 9.906, 8.029]], "O": [[10.75, 3.517, 7.268], [5.633, 3.231, 6.124], [1.233, 9.015, 8.485], [7.632, 1.377, 5.58], [8.416, 1.573, 0.484], [9.223, 5.374, 2.475], [2.899, 4.152, 10.76], [0.547, 6.469, 6.896], [5.864, 10.775, 1.269], [1.469, 1.605, 10.194], [10.228, 8.07, 8.748], [1.495, 7.028, 10.957], [7.743, 7.78, 7.201], [8.263, 10.267, 3.503], [5.231, 5.434, 7.937], [5.032, 3.906, 2.987], [2.955, 7.262, 3.562], [3.493, 10.692, 5.763], [7.827, 7.162, 4.22], [5.497, 6.61, 10.637], [10.165, 0.772, 5.162], [2.796, 5.405, 5.689], [9.834, 0.976, 7.705], [5.023, 9.377, 9.635], [11.013, 5.501, 9.387], [5.072, 3.43, 9.548], [1.053, 0.245, 7.477], [10.288, 7.262, 4.827], [9.875, 9.487, 6.367], [2.998, 6.427, 8.585], [6.904, 10.013, 6.171], [2.075, 3.249, 8.035], [10.697, 10.552, 10.122], [1.33, 2.656, 5.222], [9.023, 5.461, 6.649], [8.91, 10.109, 0.972], [6.908, 4.88, 1.17], [7.6, 2.197, 2.752], [7.716, 5.5, 8.976], [1.584, 4.429, 2.095], [5.698, 6.192, 5.57], [9.376, 7.253, 0.263], [0.541, 7.173, 2.414], [10.483, 3.229, 1.577], [5.145, 8.36, 7.144], [0.378, 1.185, 2.786], [2.985, 10.543, 2.972], [5.286, 8.595, 4.046], [6.908, 7.68, 1.421], [3.763, 0.925, 8.437], [5.36, 1.068, 3.834], [2.76, 8.027, 6.078], [3.777, 8.596, 1.064], [8.066, 3.159, 7.686], [2.816, 2.225, 2.869], [4.008, 1.881, 0.573], [1.199, 9.116, 4.454], [7.595, 4.326, 4.859], [8.948, 4.549, 10.919], [6.336, 0.103, 8.373], [0.389, 5.076, 4.559], [9.93, 3.297, 4.331], [7.353, 8.348, 10.112], [8.577, 10.132, 8.8], [3.835, 5.788, 1.43], [10.192, 2.619, 9.695]], "Zr": [[6.252, 2.911, 4.186], [9.363, 2.403, 6.056], [9.421, 5.327, 4.462], [9.707, 7.41, 6.854], [9.266, 9.038, 10.444], [7.618, 0.244, 1.909], [1.06, 7.053, 8.94], [3.405, 3.769, 1.581], [5.542, 8.778, 0.253], [6.858, 4.767, 6.937]]}}, "structure_relaxed_by_dft": {"cubic_cell_side_angstrom": 11.177, "positions_angstrom": {"Hf": [[2.434, 7.111, 1.562], [8.455, 3.574, 1.464], [3.371, 2.326, 9.754], [0.651, 3.144, 3.293], [1.241, 7.025, 4.756], [9.419, 4.381, 8.82], [1.32, 4.247, 6.36], [4.084, 0.755, 2.295], [4.222, 5.353, 9.91], [4.026, 6.526, 6.787], [3.395, 9.104, 4.361], [6.548, 8.011, 5.499], [7.516, 6.225, 10.916], [10.711, 10.203, 8.052], [0.491, 1.965, 8.396], [8.565, 10.752, 5.369], [6.656, 9.269, 8.323]], "La": [[5.246, 0.92, 6.507], [9.263, 8.049, 2.589], [5.609, 6.301, 2.826], [10.955, 1.101, 0.547], [11.064, 5.395, 0.597], [1.184, 0.211, 4.772], [8.065, 1.239, 9.261], [3.218, 9.899, 7.992]], "O": [[10.703, 3.489, 7.215], [5.566, 3.226, 6.127], [1.242, 9.016, 8.453], [7.567, 1.35, 5.569], [8.406, 1.603, 0.504], [9.231, 5.365, 2.462], [2.685, 4.123, 10.708], [0.566, 6.459, 6.866], [5.828, 10.783, 1.308], [1.462, 1.536, 10.122], [10.211, 8.059, 8.719], [1.503, 7.035, 10.91], [7.741, 7.747, 7.184], [8.256, 10.242, 3.506], [5.168, 5.371, 8.029], [4.98, 3.962, 2.976], [2.999, 7.146, 3.527], [3.499, 10.636, 5.705], [7.803, 7.06, 4.222], [5.531, 6.683, 10.589], [10.106, 0.814, 5.138], [2.788, 5.389, 5.705], [9.799, 0.96, 7.659], [4.992, 9.37, 9.625], [10.98, 5.497, 9.329], [5.0, 3.528, 9.776], [1.049, 0.244, 7.402], [10.274, 7.213, 4.808], [9.865, 9.451, 6.323], [2.99, 6.468, 8.607], [6.882, 9.953, 6.158], [2.054, 3.243, 8.02], [10.664, 10.548, 10.069], [1.361, 2.641, 5.188], [9.024, 5.434, 6.683], [8.896, 10.118, 0.961], [6.915, 4.893, 1.196], [7.557, 2.221, 2.763], [7.691, 5.511, 8.949], [1.648, 4.552, 2.127], [5.702, 6.122, 5.612], [9.372, 7.232, 0.25], [0.528, 7.173, 2.367], [10.506, 3.247, 1.557], [5.145, 8.305, 7.146], [0.37, 1.187, 2.779], [2.961, 10.516, 2.951], [5.296, 8.54, 4.034], [6.926, 7.683, 1.427], [3.768, 0.974, 8.372], [5.292, 1.122, 3.828], [2.791, 7.983, 6.036], [3.821, 8.481, 1.164], [8.018, 3.141, 7.715], [2.767, 2.239, 2.82], [3.922, 1.838, 0.543], [1.225, 9.049, 4.42], [7.677, 4.158, 4.983], [8.918, 4.532, 10.872], [6.326, 0.089, 8.357], [0.4, 5.046, 4.549], [9.936, 3.284, 4.26], [7.348, 8.366, 10.102], [8.571, 10.09, 8.747], [3.881, 5.726, 1.141], [10.179, 2.61, 9.668]], "Zr": [[6.182, 2.942, 4.186], [9.259, 2.451, 5.978], [9.392, 5.292, 4.45], [9.7, 7.373, 6.829], [9.259, 9.028, 10.417], [7.608, 0.263, 1.935], [1.052, 7.056, 8.914], [3.388, 3.734, 1.52], [5.538, 8.774, 0.258], [6.803, 4.753, 7.008]]}}, "run_times": ["melt and quench on the learned potential PET-MAD-S 1.6 (with VASP's single points, to correct its pressure), 6 runs (101 to 104 atoms): 7,630 to 10,573 s each on 4 vCPUs (AMD EPYC).", "r²SCAN+rVV10 relaxation in VASP, 6 runs (101 to 104 atoms): 659 to 5,463 s each on 16 vCPUs (AMD EPYC, Intel Xeon).", "r²SCAN response to a field in VASP, 4 runs (101 to 104 atoms): 3,522 to 4,823 s each on 16 vCPUs (AMD EPYC).", "r²SCAN+rVV10 force constants in VASP, 4 runs (101 to 104 atoms): 883 to 1,764 s each on 16 vCPUs (AMD EPYC, Intel Xeon).", "r²SCAN+rVV10 elastic constants in VASP, 6 runs (101 to 104 atoms): 1,213 to 3,325 s each on 16 vCPUs (AMD EPYC, Intel Xeon).", "HSE06 levels in VASP, 4 runs (101 to 104 atoms): 525 to 743 s each on 16 vCPUs (AMD EPYC, Intel Xeon).", "r²SCAN optical spectrum in VASP, 4 runs (101 to 104 atoms): 1,282 to 2,280 s each on 16 vCPUs (AMD EPYC)."]}